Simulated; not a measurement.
{"formula": "AgBS2", "space_group": "P2_1", "property": "infrared spectrum", "method": {"name": "r²SCAN, from the harmonic vibrations at Γ and the Born charges", "program": "dft", "known_error": "In our tests of r²SCAN on 200 measured infrared and Raman lines of 41 crystals, half of the frequencies were within 1.6% and nine in ten within 7%, soft ones worst, but no intensity was compared with a measurement."}, "notes": ["By symmetry, the optical modes are 11A + 10B, seen in both Raman and infrared spectra.", "Only a few kinds of bond are examined in naming a mode's motion, so it may also stretch others.", "The lines are at their harmonic, transverse frequencies. Stability away from Γ wasn't calculated. Intensities are areas, averaged over directions and for a mole of the formula as it's written. A relative one has the largest as 100. Brackets give the direction of the field that is absorbed. Only the main shares of the kinetic energy are given.", "The remaining notes are on the crystal's structure and ground state.", "r²SCAN puts Cu's and Ag's filled d levels too high, so such a compound's gap is typically 0.6 to 1.1 eV too narrow, and can close."], "values": {"infrared_active_lines": 21, "strongest_line_cm-1": 860, "its_intensity_km_per_mol": 862, "total_intensity_km_per_mol": 1852, "highest_polar_longitudinal_frequency_cm-1": 919, "lines": [{"frequency_cm-1": 35, "symmetry": "A (∥ b)", "relative_intensity": 0, "raman_active": true, "kinetic_energy": "Ag 91%"}, {"frequency_cm-1": 56, "symmetry": "B (⊥ b)", "relative_intensity": 0, "raman_active": true, "kinetic_energy": "Ag 83%"}, {"frequency_cm-1": 61, "symmetry": "A (∥ b)", "relative_intensity": 0, "raman_active": true, "kinetic_energy": "Ag 80%, S 19%"}, {"frequency_cm-1": 75, "symmetry": "B (⊥ b)", "relative_intensity": 1, "raman_active": true, "kinetic_energy": "S 49%, Ag 44%"}, {"frequency_cm-1": 92, "symmetry": "A (∥ b)", "relative_intensity": 1, "raman_active": true, "kinetic_energy": "S 49%, Ag 40%"}, {"frequency_cm-1": 121, "symmetry": "B (⊥ b)", "relative_intensity": 2, "raman_active": true, "kinetic_energy": "S 61%, Ag 30%"}, {"frequency_cm-1": 148, "symmetry": "A (∥ b)", "relative_intensity": 0, "raman_active": true, "kinetic_energy": "S 90%"}, {"frequency_cm-1": 188, "symmetry": "B (⊥ b)", "relative_intensity": 1, "raman_active": true, "kinetic_energy": "S 86%"}, {"frequency_cm-1": 201, "symmetry": "A (∥ b)", "relative_intensity": 0, "raman_active": true, "kinetic_energy": "S 82%"}, {"frequency_cm-1": 245, "symmetry": "B (⊥ b)", "relative_intensity": 1, "raman_active": true, "kinetic_energy": "S 85%"}, {"frequency_cm-1": 250, "symmetry": "A (∥ b)", "relative_intensity": 0, "raman_active": true, "kinetic_energy": "S 80%"}, {"frequency_cm-1": 306, "symmetry": "A (∥ b)", "relative_intensity": 1, "raman_active": true, "kinetic_energy": "S 86%"}, {"frequency_cm-1": 315, "symmetry": "B (⊥ b)", "relative_intensity": 0, "raman_active": true, "kinetic_energy": "S 89%"}, {"frequency_cm-1": 370, "symmetry": "A (∥ b)", "relative_intensity": 0, "raman_active": true, "kinetic_energy": "B 77%, S 23%"}, {"frequency_cm-1": 414, "symmetry": "A (∥ b)", "relative_intensity": 0, "raman_active": true, "kinetic_energy": "S 88%"}, {"frequency_cm-1": 460, "symmetry": "B (⊥ b)", "relative_intensity": 2, "raman_active": true, "kinetic_energy": "B 76%, S 24%"}, {"frequency_cm-1": 465, "symmetry": "B (⊥ b)", "relative_intensity": 0, "raman_active": true, "kinetic_energy": "S 91%"}, {"frequency_cm-1": 699, "symmetry": "A (∥ b)", "relative_intensity": 68, "raman_active": true, "kinetic_energy": "B 77%, S 23%", "motion": "stretches B–S"}, {"frequency_cm-1": 798, "symmetry": "B (⊥ b)", "relative_intensity": 22, "raman_active": true, "kinetic_energy": "B 86%", "motion": "stretches B–S"}, {"frequency_cm-1": 860, "symmetry": "B (⊥ b)", "relative_intensity": 100, "raman_active": true, "kinetic_energy": "B 83%, S 17%", "motion": "stretches B–S"}, {"frequency_cm-1": 911, "symmetry": "A (∥ b)", "relative_intensity": 13, "raman_active": true, "kinetic_energy": "B 83%, S 17%", "motion": "stretches B–S"}]}, "structure": {"cell": {"a": 4.269, "b": 4.854, "c": 7.511, "beta": 100.23}, "sites": [["Ag", "2a", 0.1778, 0, 0.1153], ["B", "2a", 0.102, 0.1016, 0.6133], ["S", "2a", 0.1599, 0.2962, 0.407], ["S", "2a", 0.2931, 0.2141, 0.8305]], "relaxed_in": "r²SCAN", "starting_structure": "a calculated one from the Alexandria database"}, "ground_state": {"method": "r²SCAN", "program": "dft", "energy_above_hull_meV_per_atom": 72, "magnetic_order": "none"}, "notes_on_the_results": {"notes": ["The Born charges, as means over directions and each element's atoms, are 0.99 for Ag, 1.73 for B and −1.36 for S. A line's dipole needn't follow from the mean Born charges, since their principal values run from −0.17 to 3.04 for B and from −2.59 to −0.47 for S.", "The remaining notes are on the crystal's structure and ground state.", "The crystal lies 72 meV per atom above another structure of this formula, one built by analogy with a form of NaBS₂, in space group R3c."]}, "run_times": {"this_property": ["r²SCAN DFPT Γ-point phonons, permittivity and Born charges with their ground state (8 atoms, 108 k-points, further k-points of its own for the field's response): 49 s on 16 vCPUs (Intel Xeon)."]}}